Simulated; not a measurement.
{"material": "HfO2 with Al on 6.25% of the cation sites and compensating vacancies on 1.56% of the O sites, as a (001) film at -3% biaxial strain", "series": ["Fluorite oxides with 2 Al on cation sites and 1 anion vacancy, in a cell of 32 formula units, as a (001) film at -3% strain: the host changes", "HfO2 with 2 Al on cation sites and 1 anion vacancy, in a cell of 32 formula units, as a (001) film: the strain changes", "HfO2 with 2 X on cation sites and 1 anion vacancy, in a cell of 32 formula units, as a (001) film at -3% strain: the element X changes"], "method": "Plane-wave PAW DFT in our DFT code, with static nuclei, in a neutral periodic cell of 32 formula units, Hf30Al2O63. Structures were searched with the learned potential PET-MAD, which also proposed the steps, and relaxed on r²SCAN+rVV10's forces at the k-point (¼, ¼, ¼). Values in r²SCAN, PBEsol and LDA are each relaxed again in that functional, on its own lattice, and HSE06's are single points on the r²SCAN+rVV10 structures. Energies, gaps and charges are taken on four k-points that include Γ, after a search for lower electronic states, which also tries spin in the main method, and in the others if the gap is narrow. A gap is between the last filled and the first empty level there, a defect's included. The smooth cutoff is centred at 570 eV, or 510 eV in HSE06. The film is a bulk cell with no surfaces, whose plane is held at this strain from the same composition's stress-free polar phase (positive is tensile). It can stretch and shear out of that plane. The polar phase's long axis is a, its polar and spacer layers alternate along b, and its polar axis is c. Space groups are those of the pure oxides. The starting state was tested for a plateau by relaxing its atoms further, towards 0.001 eV/Å, and then its cell if they moved, and any fall of over 0.5 meV per formula unit was kept. The reversed states and any minimum on a route weren't tested so. The cations are in one fixed quasi-random arrangement. Coordinations are Hoppe's effective ones, with their weighted bond lengths. The dopants' and vacancies' sites aren't searched again in the reversed state, so it can differ in energy. Uniform reversal is a climbing elastic band on which the rows of anions along c are held in step, as is the ions' net shift along a and b. The atoms are otherwise free. A barrier is its top over the starting state. That top wasn't tested for a second unstable direction, so a lower way may lie beside it. The polarisation is half the charge that a reversal moves along c, by Berry phases. Those phases, and the images' and the reversed state's energies, are at (¼, ¼, ¼). The steepest slope is the field along c at which the band's own path would run downhill throughout. Nothing is relaxed in a field, so it only estimates the intrinsic coercive field. Real films switch by nuclei and moving walls, at lower fields. The free path holds no atoms, and its barrier depends on the cell's size. It was searched with PET-MAD, on which its way between the saddles rests. The other methods have only the saddle that is highest in the main one.", "known_errors": ["The checks against measurements give mean differences, for r²SCAN+rVV10 unless another method is named. Our marks were set beforehand. A value's is in brackets, and changes between compositions or stresses have to be within 50% of their size, with 80% going the right way.", "The polarisation by the tetragonal route, against spontaneous ones inferred from Y-doped HfO2 films: 12% off on 3 values (mark 20%). This met our marks.", "That polarisation, against √3 times the remanent one of (111) HfO2 films with Ce, Y or Zr: 2.1 times as large on 5 values (mark 20%); the changes are 46% off; 2 of 2 go the right way. This missed our marks. A remanent value counts only the part of a film that is polar and switches.", "The steepest slope of a uniform reversal's energy against its polarisation, on the route where it's least, against the coercive fields along c of (111) HfO2 films with Ce, Y or Zr: 7.7 times as large on 5 values (mark 50%). This missed our marks. Films switch by nuclei and moving walls.", "Barriers have no measured values. Other dopants weren't checked, nor the effects of vacancies or strain.", "VASP's r²SCAN+rVV10 differs by 4% on 22 barriers (of 74 meV per formula unit on average).", "In undoped crystals, on 24 barriers (of 106 meV per formula unit on average), the differences from the RPA are 5% for r²SCAN+rVV10, 7% for r²SCAN, 5% for PBEsol, 9% for LDA and 12% for HSE06.", "The free path is searched twice, the second time harder, and the lower sound one is kept. ", "Our DFT code warns that the Berry phases' mesh is coarse, but 2×2×4 k-points changed 15 polarisations by 0.3% at most.", "Another quasi-random arrangement of the dopants changed 48 uniform barriers by 11% on average, and 37 meV per formula unit at most."], "doubts": ["Some of these results are doubtful; see the notes after them."], "starting_state": {"r²SCAN+rVV10": {"a_b_c_A": [5.066, 4.848, 5.129], "angles_deg": [90.5, 90.5, 90.0], "volume_per_cation_site_A3": 31.49, "by_element": {"Al": {"coordination": 5.4, "bond_A": 1.91, "bader_charge_e": 2.6}, "Hf": {"coordination": 6.7, "bond_A": 2.103, "bader_charge_e": 2.72}, "O": {"coordination": 3.4, "bond_A": 2.088, "bader_charge_e": -1.38}}, "mean_anion_shifts_from_fluorite_A": {"tetragonal_along_a": 0.324, "polar_along_c": 0.264, "antipolar_along_c": 0.271}, "mean_stress_in_the_plane_GPa": -15.1}, "gap_eV": {"r²SCAN+rVV10": 4.39, "HSE06": 5.54}}, "uniform_reversal": {"by the tetragonal structure": {"motion": "The threefold oxygens go back through their fluorite sites, and the same layers end polar.", "barrier_meV_per_formula_unit": {"r²SCAN+rVV10": 89.3, "r²SCAN": 87.4, "PBEsol": 80.6, "LDA": 80.3, "HSE06": 82.9}, "polarisation_uC_per_cm2": {"r²SCAN+rVV10": 54.7, "r²SCAN": 53.5, "PBEsol": 55.2, "LDA": 56.3}, "steepest_slope_as_a_field_there_and_back_MV_per_cm": {"r²SCAN+rVV10": [15.5, 14.8], "r²SCAN": [15.4, 14.0], "PBEsol": [14.7, 13.5], "LDA": [13.8, 12.9]}, "reversed_state's_energy_meV_per_formula_unit": {"r²SCAN+rVV10": 40.0, "r²SCAN": 39.1, "PBEsol": 37.9, "LDA": 41.3}, "r²SCAN+rVV10": {"band": "It began as a straight one by the undistorted tetragonal structure, since a band by way of the relaxed tetragonal minimum was higher.", "anions'_mean_travel_against_the_cations_A": 0.529, "effective_charge_of_an_anion_over_that_travel_e": -2.06, "images": {"charge_switched_uC_per_cm2": [0.0, 6.8, 14.1, 22.5, 32.7, 44.9, 54.4, 69.0, 81.4, 90.5, 98.1, 104.0, 109.5], "energy_meV_per_formula_unit": [0.0, 8.9, 30.0, 50.9, 59.8, 57.9, 62.2, 80.1, 89.6, 82.3, 65.5, 48.4, 40.0], "largest_force_left_eV_per_A": 0.04}}, "top": {"r²SCAN+rVV10": {"a_b_c_A": [5.066, 4.848, 5.126], "angles_deg": [89.4, 89.5, 90.0], "volume_per_cation_site_A3": 31.47, "by_element": {"Al": {"coordination": 5.7, "bond_A": 1.943, "bader_charge_e": 2.6}, "Hf": {"coordination": 6.5, "bond_A": 2.1, "bader_charge_e": 2.72}, "O": {"coordination": 3.3, "bond_A": 2.087, "bader_charge_e": -1.38}}, "mean_anion_shifts_from_fluorite_A": {"tetragonal_along_a": 0.274, "polar_along_c": -0.123, "antipolar_along_c": -0.122}, "mean_stress_in_the_plane_GPa": -16.5}, "gap_eV": {"r²SCAN+rVV10": 4.56, "HSE06": 5.7}}}, "with the layers changing roles": {"motion": "The spacer layers turn polar as the polar ones turn into spacers. Halfway is the Pbcn structure, or the tetragonal one where the antipolar shift vanishes.", "barrier_meV_per_formula_unit": {"r²SCAN+rVV10": 73.7, "r²SCAN": 71.8, "PBEsol": 69.0, "LDA": 68.4, "HSE06": 67.1}, "polarisation_uC_per_cm2": {"r²SCAN+rVV10": 54.1, "r²SCAN": 52.8, "PBEsol": 54.7, "LDA": 55.8}, "steepest_slope_as_a_field_there_and_back_MV_per_cm": {"r²SCAN+rVV10": [13.2, 10.7], "r²SCAN": [13.1, 10.0], "PBEsol": [12.9, 10.0], "LDA": [11.9, 9.5]}, "reversed_state's_energy_meV_per_formula_unit": {"r²SCAN+rVV10": 35.8, "r²SCAN": 34.3, "PBEsol": 34.8, "LDA": 38.1}, "antipolar_shift_near_halfway_A": {"r²SCAN+rVV10": 0.04, "r²SCAN": 0.04, "PBEsol": 0.03, "LDA": 0.03}, "r²SCAN+rVV10": {"anions'_mean_travel_against_the_cations_A": 0.526, "effective_charge_of_an_anion_over_that_travel_e": -2.05, "images": {"charge_switched_uC_per_cm2": [0.0, 5.2, 10.5, 15.9, 21.7, 27.7, 34.4, 41.5, 48.9, 57.6, 65.8, 73.7, 80.8, 87.0, 92.9, 98.4, 103.4, 108.2], "energy_meV_per_formula_unit": [0.0, 4.4, 15.3, 29.2, 42.4, 51.6, 54.9, 53.2, 50.4, 53.7, 62.2, 70.7, 73.8, 69.9, 60.8, 49.5, 39.9, 35.8], "largest_force_left_eV_per_A": 0.07}}, "top": {"r²SCAN+rVV10": {"a_b_c_A": [5.066, 4.848, 5.127], "angles_deg": [90.0, 89.1, 90.0], "volume_per_cation_site_A3": 31.48, "by_element": {"Al": {"coordination": 4.9, "bond_A": 1.879, "bader_charge_e": 2.6}, "Hf": {"coordination": 6.5, "bond_A": 2.099, "bader_charge_e": 2.72}, "O": {"coordination": 3.2, "bond_A": 2.082, "bader_charge_e": -1.38}}, "mean_anion_shifts_from_fluorite_A": {"tetragonal_along_a": 0.282, "polar_along_c": -0.12, "antipolar_along_c": 0.118}, "mean_stress_in_the_plane_GPa": -16.7}, "gap_eV": {"r²SCAN+rVV10": 4.39, "HSE06": 5.51}}}, "across the cation planes": {"motion": "The threefold oxygens go on through a plane of cations, by the Pbcm structure. That moves charge the opposite way to the other two routes.", "barrier_meV_per_formula_unit": {"r²SCAN+rVV10": 119.8, "r²SCAN": 128.9, "LDA": 113.3, "HSE06": 136.0}, "polarisation_uC_per_cm2": {"r²SCAN+rVV10": 66.8, "r²SCAN": 67.4, "PBEsol": 66.5, "LDA": 67.5}, "steepest_slope_as_a_field_there_and_back_MV_per_cm": {"r²SCAN+rVV10": [17.0, 14.2], "r²SCAN": [18.0, 14.0], "LDA": [17.4, 14.3]}, "reversed_state's_energy_meV_per_formula_unit": {"r²SCAN+rVV10": 15.9, "r²SCAN": 16.1, "PBEsol": 15.9, "LDA": 17.6}, "no_field": "In PBEsol the band takes another way, or is too irregular for one.", "r²SCAN+rVV10": {"anions'_mean_travel_against_the_cations_A": 0.68, "effective_charge_of_an_anion_over_that_travel_e": -1.96, "images": {"charge_switched_uC_per_cm2": [0.0, 6.6, 17.5, 31.6, 51.1, 76.3, 89.8, 103.4, 115.7, 125.9, 133.6], "energy_meV_per_formula_unit": [0.0, 8.3, 43.7, 81.2, 111.1, 119.8, 110.3, 83.4, 50.1, 24.8, 15.9], "largest_force_left_eV_per_A": 0.08}}, "top": {"r²SCAN+rVV10": {"a_b_c_A": [5.066, 4.848, 5.118], "angles_deg": [89.6, 89.8, 90.0], "volume_per_cation_site_A3": 31.43, "by_element": {"Al": {"coordination": 5.1, "bond_A": 1.907, "bader_charge_e": 2.59}, "Hf": {"coordination": 6.3, "bond_A": 2.101, "bader_charge_e": 2.71}, "O": {"coordination": 3.1, "bond_A": 2.076, "bader_charge_e": -1.37}}, "mean_anion_shifts_from_fluorite_A": {"tetragonal_along_a": 0.38, "polar_along_c": 0.653, "antipolar_along_c": 0.646}, "mean_stress_in_the_plane_GPa": -9.2}, "gap_eV": {"r²SCAN+rVV10": 4.05, "HSE06": 5.21}}}}, "easiest_uniform_route": {"r²SCAN+rVV10": "with the layers changing roles", "r²SCAN": "with the layers changing roles", "LDA": "with the layers changing roles", "HSE06": "with the layers changing roles"}, "lowest_free_path_found": {"search": "PET-MAD relaxed 14 paths, towards 3 reversed states. The one that was kept, by its r²SCAN+rVV10 top, began as the route across the cation planes, taken by single rows of oxygen. It has 5 high summits in PET-MAD, of which r²SCAN+rVV10 refined 2.", "barrier_meV_per_formula_unit": {"r²SCAN+rVV10": 36.6, "r²SCAN": 34.5, "PBEsol": 34.2, "LDA": 40.0, "HSE06": 36.7}, "PET-MAD": {"deepest_well_on_the_way_under_both_polar_states_meV_per_formula_unit": 61}, "r²SCAN+rVV10": {"barrier_eV_per_cell": 1.17, "barrier_over_the_lowest_uniform_one": 0.5, "rows_of_oxygen_at_the_top": {"under a fifth of the way": 0, "on their way": 2, "over four fifths of the way": 6}}, "top": {"r²SCAN+rVV10": {"a_b_c_A": [5.066, 4.848, 5.172], "angles_deg": [87.0, 89.5, 90.0], "volume_per_cation_site_A3": 31.71, "by_element": {"Al": {"coordination": 4.9, "bond_A": 1.886, "bader_charge_e": 2.59}, "Hf": {"coordination": 6.5, "bond_A": 2.098, "bader_charge_e": 2.71}, "O": {"coordination": 3.3, "bond_A": 2.079, "bader_charge_e": -1.37}}, "mean_anion_shifts_from_fluorite_A": {"tetragonal_along_a": 0.301, "polar_along_c": 0.881, "antipolar_along_c": 0.838}, "mean_stress_in_the_plane_GPa": -14.3}, "gap_eV": {"r²SCAN+rVV10": 4.43, "HSE06": 5.6}}}, "changes": {"from": "HfO2 with Al on 6.25% of the cation sites and compensating vacancies on 1.56% of the O sites, as a (001) film at 0% biaxial strain", "the barrier to uniform reversal by the tetragonal structure, in meV per formula unit": {"r²SCAN+rVV10": 29.8, "LDA": 19.5, "HSE06": 28.2, "methods_agree_on_the_sign": "yes among these, but there is no value in r²SCAN and PBEsol", "note": "The other case's record lists a doubt on this."}, "the barrier to uniform reversal with the layers changing roles, in meV per formula unit": {"r²SCAN+rVV10": 24.9, "r²SCAN": 27.3, "PBEsol": 23.5, "LDA": 19.3, "HSE06": 24.5, "methods_agree_on_the_sign": "yes"}, "the barrier to uniform reversal across the cation planes, in meV per formula unit": {"r²SCAN+rVV10": -39.3, "r²SCAN": -45.6, "LDA": -38.2, "HSE06": -50.4, "methods_agree_on_the_sign": "yes among these, but there is no value in PBEsol"}, "the barrier on the lowest free path found, in meV per formula unit": {"r²SCAN+rVV10": 0.7, "r²SCAN": 8.5, "PBEsol": 3.8, "LDA": 0.2, "HSE06": 10.0, "methods_agree_on_the_sign": "too close to tell", "note": "The two paths lead to different reversed states, by different routes, which the methods can rank differently."}, "the polarisation that reverses by the tetragonal structure, in μC/cm²": {"r²SCAN+rVV10": 9.7, "r²SCAN": 10.9, "PBEsol": 9.4, "LDA": 7.6, "methods_agree_on_the_sign": "yes"}, "the polarisation that reverses across the cation planes, in μC/cm²": {"r²SCAN+rVV10": -5.6, "r²SCAN": -6.6, "PBEsol": -4.9, "LDA": -3.1, "methods_agree_on_the_sign": "yes"}}, "r²SCAN+rVV10_structure_at_the_top_with_the_layers_changing_roles": {"cell_A": [[10.132, 0.0, 0.0], [0.0, 9.697, 0.0], [0.159, 0.005, 10.253]], "fractional_positions": {"Al": "0.9974 0.9998 0.0165; 0.2221 0.5052 0.2734", "Hf": "0.0097 0.9926 0.5280; 0.9994 0.2445 0.2635; 0.9928 0.2446 0.7816; 0.0085 0.5013 0.0245; 0.0133 0.4903 0.5223; 0.9989 0.7562 0.2643; 0.9788 0.7514 0.7682; 0.2423 0.0072 0.2711; 0.2554 0.0158 0.7555; 0.2606 0.2737 0.0406; 0.2620 0.2619 0.5206; 0.2419 0.4985 0.7726; 0.2564 0.7531 0.0275; 0.2596 0.7398 0.5076; 0.5033 0.9938 0.0306; 0.5059 0.9896 0.5248; 0.4977 0.2539 0.2800; 0.4862 0.2580 0.7858; 0.5109 0.4966 0.0322; 0.5147 0.4906 0.5296; 0.4931 0.7425 0.2738; 0.4828 0.7546 0.7770; 0.7432 0.9941 0.2792; 0.7364 0.9952 0.7757; 0.7602 0.2513 0.0311; 0.7631 0.2501 0.5280; 0.7504 0.4957 0.2768; 0.7396 0.4899 0.7782; 0.7594 0.7598 0.0303; 0.7583 0.7497 0.5222", "O": "0.1560 0.1323 0.1398; 0.0895 0.1092 0.3787; 0.1586 0.1125 0.6150; 0.0829 0.0732 0.8722; 0.1091 0.3843 0.1545; 0.1583 0.3733 0.3945; 0.1095 0.3614 0.6530; 0.1382 0.3688 0.9024; 0.1603 0.6229 0.1439; 0.0924 0.6123 0.3772; 0.1598 0.6081 0.6252; 0.0945 0.6421 0.8904; 0.0991 0.8769 0.1032; 0.1464 0.8630 0.3850; 0.1093 0.8682 0.6636; 0.4091 0.1502 0.1264; 0.3454 0.1272 0.3853; 0.4058 0.1281 0.6428; 0.3240 0.1581 0.8792; 0.3548 0.4062 0.1662; 0.4098 0.3657 0.4151; 0.3596 0.3814 0.6546; 0.3890 0.3963 0.9050; 0.4148 0.6572 0.1100; 0.3386 0.6164 0.3661; 0.4101 0.6336 0.6285; 0.3319 0.6463 0.8735; 0.3532 0.8921 0.1454; 0.3956 0.8713 0.3945; 0.3545 0.8768 0.6373; 0.3699 0.8944 0.8936; 0.6573 0.1065 0.1297; 0.5912 0.1081 0.3809; 0.6615 0.0996 0.6229; 0.5767 0.1007 0.8745; 0.6117 0.3636 0.1516; 0.6542 0.3628 0.3998; 0.6097 0.3545 0.6525; 0.6390 0.3575 0.9041; 0.6599 0.6095 0.1295; 0.5940 0.6066 0.3792; 0.6686 0.5981 0.6224; 0.5802 0.6007 0.8678; 0.6055 0.8637 0.1492; 0.6432 0.8610 0.3984; 0.6050 0.8558 0.6476; 0.6344 0.8587 0.9004; 0.9145 0.1285 0.1143; 0.8431 0.1378 0.3758; 0.9106 0.1316 0.6333; 0.8286 0.1446 0.8720; 0.8624 0.3775 0.1505; 0.9026 0.3795 0.3977; 0.8618 0.3777 0.6533; 0.8931 0.3855 0.9021; 0.9057 0.6352 0.1286; 0.8462 0.6404 0.3736; 0.9110 0.6347 0.6249; 0.8339 0.6392 0.8777; 0.8558 0.8785 0.1569; 0.8973 0.8823 0.4001; 0.8540 0.8792 0.6499; 0.8987 0.8879 0.9074"}}, "notes_on_the_results": {"doubts": ["In PBEsol the band across the cation planes settled on another way than in r²SCAN+rVV10, so its top (114.3 meV per formula unit) isn't counted as this route's barrier.", "In PET-MAD the free path passes through a structure 61 meV per formula unit below both polar states. The barrier that is given counts from the start, and the climb out of that structure is larger."]}, "run_times": ["tighter r²SCAN+rVV10 relaxations of the phases in our DFT code, 7 runs (95 atoms): 61 to 130 s each on 8 vCPUs (AMD EPYC, AMD EPYC 9755, Intel Xeon).", "one route's r²SCAN+rVV10 relaxations and elastic bands in our DFT code, with starts and steps from PET-MAD, 4 runs (95 atoms): 556 to 3,723 s each on 8 vCPUs (AMD EPYC, Intel Xeon).", "a search for paths with PET-MAD, and its r²SCAN+rVV10 saddles in our DFT code, 2 runs (95 atoms): 1,837 to 2,508 s each on 16 vCPUs (AMD EPYC, Intel Xeon).", "r²SCAN+rVV10 single points in our DFT code, with a search for lower electronic states and Bader charges (95 atoms): 5,051 s on 8 vCPUs (Intel Xeon).", "the phases, bands and saddle relaxed again in r²SCAN, in our DFT code, with steps from PET-MAD (95 atoms): 3,036 s on 8 vCPUs (AMD EPYC).", "tighter r²SCAN relaxations of the phases in our DFT code (95 atoms): 523 s on 8 vCPUs (Intel Xeon).", "r²SCAN single points in our DFT code, with a search for lower electronic states (95 atoms): 829 s on 8 vCPUs (AMD EPYC).", "the phases, bands and saddle relaxed again in PBEsol, in our DFT code, with steps from PET-MAD (95 atoms): 5,515 s on 8 vCPUs (Intel Xeon).", "tighter PBEsol relaxations of the phases in our DFT code (95 atoms): 643 s on 8 vCPUs (Intel Xeon).", "PBEsol single points in our DFT code, with a search for lower electronic states (95 atoms): 158 s on 8 vCPUs (AMD EPYC).", "the phases, bands and saddle relaxed again in LDA, in our DFT code, with steps from PET-MAD (95 atoms): 1,854 s on 8 vCPUs (AMD EPYC).", "tighter LDA relaxations of the phases in our DFT code (95 atoms): 395 s on 8 vCPUs (Intel Xeon).", "LDA single points in our DFT code, with a search for lower electronic states (95 atoms): 259 s on 8 vCPUs (Intel Xeon).", "HSE06 single points in our DFT code, with a search for lower electronic states (95 atoms): 3,548 s on 16 vCPUs (AMD EPYC).", "r²SCAN+rVV10 single points in our DFT code, with a search for lower electronic states and Berry phases (95 atoms): 3,744 s on 8 vCPUs (Intel Xeon).", "r²SCAN single points in our DFT code, with a search for lower electronic states and Berry phases (95 atoms): 2,300 s on 8 vCPUs (AMD EPYC).", "PBEsol single points in our DFT code, with a search for lower electronic states and Berry phases (95 atoms): 838 s on 8 vCPUs (Intel Xeon).", "LDA single points in our DFT code, with a search for lower electronic states and Berry phases (95 atoms): 1,666 s on 8 vCPUs (Intel Xeon)."]}